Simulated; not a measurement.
{"formula": "Ga2O3", "space_group": "C2/m", "property": "point defect", "of": {"defect": "interstitial Co"}, "method": {"name": "HSE06 supercell at one k-point, with the atoms relaxed from where r²SCAN left them after a search in PBEsol, and corrected for its size, with r²SCAN's changes of energy in a larger supercell of 160 atoms", "program": "VASP 6.6.1, with our DFT code for the band gap and the permittivities, and pydefect 0.10.1 for the correction", "known_error": "Twelve levels of V to Ni in five semiconductors, none an oxide or halide, lay 0.2 eV too near the valence band on average and up to 0.75; those tests had no larger supercell and no relaxation in the hybrid. This method failed a later check on impurities of many sorts, though it would have passed without the cases in Ge. It missed 11 of 52 measured levels, and we allowed at most a fifth. With each missed one put at a band edge, it was off by 17% of the gap on average, and a guess of mid-gap by 24%. That leaves out 54 more, which it hadn't settled or hadn't been run for. Of the 33 in hosts other than Ge it missed 2, and was off by 9%, against that guess's 24%."}, "notes": ["Charges from +4 to −1 were calculated, in a supercell of 80 atoms whose images lie 9.5 Å apart. There, at one mean-value k-point, away from Γ, VASP relaxed 54 defect structures with PBEsol, and then, with r²SCAN, the best at each charge that the defect held. A relaxation stops, often at its first step in the second functional, once it is predicted to gain under 4 meV more in the first or 8 meV in the second, and that gain is counted. One that runs out of steps may have up to 50 meV left. The size correction (after Kumagai and Oba) uses a static permittivity of 10.0 to 12.4 by axis.", "Only its likeliest places were calculated, so a lower one may have been missed. Only the nearest neighbours are listed, so longer bonds may be left out.", "The remaining notes are on the crystal's structure and ground state.", "The gap in r²SCAN is typically 20 to 30% too narrow, by our tests."], "caution": "Some of these results are doubtful; see the notes after them.", "structure": {"cell": {"a": 12.255, "b": 3.039, "c": 5.808, "beta": 103.81}, "sites": [["Ga", "4i", 0.0905, 0, 0.2948], ["Ga", "4i", 0.3413, 0, 0.1855], ["O", "4i", 0.1642, 0, 0.6092], ["O", "4i", 0.1733, 0, 0.0635], ["O", "4i", 0.4963, 0, 0.7562]], "relaxed_in": "r²SCAN", "starting_structure": "a measured one from the Crystallography Open Database"}, "values": {"host_band_gap_eV": 4.21, "stable_charges": [4, 3, 2, 1, 0], "further_charges_may_be_stable": true, "transition_levels": [{"charges": "+4/+3", "above_valence_band_eV": 0.15, "below_conduction_band_eV": 4.06}, {"charges": "+3/+2", "above_valence_band_eV": 1.23, "below_conduction_band_eV": 2.98}, {"charges": "+2/+1", "above_valence_band_eV": 2.94, "below_conduction_band_eV": 1.27}, {"charges": "+1/0", "above_valence_band_eV": null, "below_conduction_band_eV": null}], "capture_of_a_carrier": {"charge_before": 1, "captures": "hole", "zero_phonon_line_eV": 2.94, "relaxation_energy_eV": 1.18, "mean_phonon_energy_meV": null, "huang_rhys_factor": null, "classical_barrier_to_nonradiative_capture_eV": null, "emission_peak_if_radiative_eV": 1.77, "emission_width_at_300_K_eV": 0.71}}, "ground_state": {"method": "r²SCAN", "program": "our DFT code", "energy_above_hull_meV_per_atom": 0, "magnetic_order": "none"}, "notes_on_the_results": {"notes": ["VASP then relaxed the perfect cell and six of the defect's structures in HSE06, on the same lattice. The perfect cell's atoms moved by up to 0.01 Å, which gained 0.03 eV, and the defect's structures were given the same moves beforehand. The valence-band top is the perfect cell's highest level, moved by r²SCAN's step from its k-point to the true top. The gap of 4.21 eV is HSE06's by our DFT code on r²SCAN's structure, plus the 0.03 eV by which relaxing widened it at the cell's k-point.", "With r²SCAN, VASP also relaxed the states that are stable or nearly so in a larger supercell, of 160 atoms whose images lie 12.2 Å apart, and corrected them likewise. That changed their energies by +0.22 eV at +4, +0.10 eV at +3, +0.12 eV at +2, −0.01 eV at +1 and −0.03 eV at 0. HSE06 wasn't run in that cell, and its energies at those charges are given the same changes. A still larger cell might move a level by up to as much again, either way.", "As the Fermi level rises through the gap, the defect's charge goes from +4 to +3, then +2, then +1, then 0. (+4/+3) lies 0.15 eV above the valence-band top and 4.06 eV below the conduction-band bottom. (+3/+2) lies 1.23 eV above the valence-band top and 2.98 eV below the conduction-band bottom. (+2/+1) lies 2.94 eV above the valence-band top and 1.27 eV below the conduction-band bottom. (+1/0) isn't settled: at a charge of 0, a further electron may well be held like the one before it, but this method can't show by how much. It isn't known whether the defect can turn negative.", "Counting from the valence-band top, the study from r²SCAN's energies, in HSE06's gap of 4.18 eV on r²SCAN's structure, has (+4/+3) at 0.81 eV; (+3/+2) at 1.60 eV; (+2/+1) at 2.66 eV; (+1/0) at 4.03 eV.", "At a charge of +3, with four unpaired electrons and 79% of the atoms' spin on one Co, it has 5 O at 1.82 to 2.20 Å, and one Ga atom has moved 1.6 Å away from it. At a charge of +2, with three unpaired electrons and 90% of the atoms' spin on one Co, it has 5 O at 1.89 to 2.23 Å, and one Ga atom has moved 1.6 Å away from it. At a charge of +4, with one unpaired electron and 87% of the atoms' spin on one Co, it has 6 O at 1.86 Å, and 2 Ga atoms have moved 1.4 Å away from it. At a charge of +1, with two unpaired electrons and 93% of the atoms' spin on one Co, it has 3 O at 1.84 to 1.96 Å.", "The defect's own relaxation in HSE06 gained 0.10 eV at +4, 0.05 eV at +3, 0.09 eV at +2, 0.02 eV at +1, 0.05 eV at 0 and 0.05 eV at −1.", "At a charge of +1 the defect can capture a hole from the valence-band top, which frees 2.94 eV. The atoms then rearrange, by 38.3 amu^½ Å in mass-weighted distance, and give 1.18 eV to phonons, so the emission peaks at 1.77 eV. Of that relaxation, 0.52 eV is the correction for the cell's size, mostly for the ions' polarisation beyond it. The motion and its forces are only those within the cell. An atom moves by 1.5 Å or more, so that distance is too long if a like site lies nearer. By the forces that set off that motion, the phonons' mean energy is 65 meV, and so the Huang–Rhys factor is 18. That makes the band 0.65 eV wide at half its height in the cold, and 0.71 eV at 300 K. The two states' parabolas cross 0.66 eV up, which is the classical barrier to capture without light. Any error in HSE06's gap passes into these energies. One pair of parabolas doesn't describe so long a move, so the phonons' energy, the Huang–Rhys factor and the barrier can't be trusted. This isn't the light of a transition within Co's own d or f shells, which wasn't calculated. In our one test, HSE06 put the emission of C in GaN 0.6 eV too low.", "Where Co has a partly filled d or f shell, its levels are less sure, since its starting structures and spins come from semilocal functionals, and a hybrid too can misplace such a shell. That near the valence-band top, and at so high a charge, (+4/+3) may not lie in the gap at all, given the error of the correction for the cell's size.", "These further numbers aren't settled. By HSE06's own states, at +4, +3, +2, +1, 0 and −1, (+1/0) lies 0.20 eV inside the conduction band.", "In the study in r²SCAN, the last hole at a charge of +4 is bound hardly more deeply, if at all, than one that traps itself in the perfect crystal, which gains 0.67 eV with its self-interaction avoided. So it may belong or pass to the host, and that charge may not be stable. HSE06 often makes so wide a gap too narrow, by a few tenths of an eV or, in the widest, by over 2 eV, so levels may lie further from one edge or both than is given, and one just inside the true gap may be missed.", "The functionals r²SCAN, HSE06 and DD-RSH-CAM agree that this defect can turn positive (a donor level), but not on its charges: in r²SCAN and HSE06 it is stable at a charge of +4, +3, +2, +1 and 0; in DD-RSH-CAM at +3, +2, +1 and 0. A level counts here however deep it is, and needn't dope the crystal. Further charges may be stable in each. Of the levels that can be compared, (+2/+1) differs most: r²SCAN, HSE06 and DD-RSH-CAM put it 64%, 70% and 90% of the way up their gaps, and differ by 26% of the gap. Levels that aren't settled in HSE06 or DD-RSH-CAM are left out of this comparison, and the functionals may differ more on those. These results aren't independent: each hybrid starts from r²SCAN's structures and spins and tries no other charge, and r²SCAN takes HSE06's band edges.", "Across a series of dopants between the atoms in this crystal, r²SCAN, HSE06 and DD-RSH-CAM mostly agree on the trend of the levels that all three give as values. Among 9 dopants, 30 pairs of those levels have the same charges and lie at least 5% of the gap apart in some functional, and all three put 28 of these pairs in the same order. That leaves out any level that one of them doesn't settle, on which they may agree less. On whether a dopant can turn positive, negative, both or neither anywhere in the gap, they agree for 9 of the 9 whose stable charges all three give."]}, "run_times": {"this_property": ["Our DFT code, r²SCAN single point (10 atoms, 96 k-points): 14 s on 4 vCPUs (Intel Xeon).", "Our DFT code, HSE06 single point with band energies (10 atoms, 72 k-points, bands at 5 k-points): 32 s on 16 vCPUs (Intel Xeon).", "Our DFT code, r²SCAN single point with band energies (10 atoms, 200 k-points, bands at 4 k-points): 5 s on 4 vCPUs (Intel Xeon).", "Our DFT code, r²SCAN DFPT Γ-point phonons, permittivity and Born charges with their ground state (10 atoms, 96 k-points, further k-points of its own for the field's response): 20 s on 16 vCPUs (Intel Xeon).", "pydefect, finite-size charge corrections, 68 runs: 2 to 4 s each on 4 vCPUs (AMD EPYC), summing to 2.4 min.", "Its runs, timed or not, include those on the perfect crystal, and the semilocal search for the defect's structures."]}}